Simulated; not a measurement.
{"material": "NiSb on AlGaN₂(0001)", "family": "contacts to nitride semiconductors", "design": {"semiconductor": "AlGaN2", "face": "(0001)", "contact": "NiSb"}, "name": "NiSb on AlGaN₂(0001)", "semiconductor": "AlGaN2", "semiconductor_face": "(0001)", "contact": "NiSb", "contact_structure": "NiAs type", "contact_space_group": "P6_3/mmc", "spin": "none, so any magnetic order is left out", "terminating_element": null, "segregated_element": null, "method": "Periodic cells of alternating semiconductor and contact, each with two interfaces and its own orientation of the contact, which takes the strain. The learned potential PET-MAD chose each cell's endings and arrangement. Our DFT code then relaxed all but the semiconductor's middle in r²SCAN (PAW, 480 eV). A barrier joins r²SCAN's Fermi level to the bulk's HSE06 band edges through the electrostatic potential in that middle, with spin–orbit coupling in the valence edge. It is the named face's, and the interface energy is the mean of that face's and the opposite one's. The interface energy is against the bulk semiconductor and the strained contact, whose strain energy is the learned potential's, at the chemical potentials given, which are in the middle of any range that is left free, and against the pure element for any added atoms. That with no reservoir has each cell at the potentials that favour it least, of those that the two crystals allow with the difference between the two mixed elements held as given. A relaxation has settled once its forces are under 0.12 eV/Å and the next step promises under 0.03 eV, or once they are under 0.35 eV/Å and two steps have gained under 0.03 eV.", "check_against_measurements": {"summary": "This method failed its comparison with measurements on such contacts. Against published electron barriers of 13 contacts on GaN and AlN, it was 1.16 eV off (root mean square), though studies of n-type and p-type layers differ by more than that among themselves. Within one study, the difference between two contacts was 1.00 eV off, which is worse than the 0.42 eV of predicting none. AlGaN₂, BN, most compounds and interface energies are unchecked. That comparison came before the search was made to favour stoichiometric faces, and a rerun of most of its cases was still worse than predicting none. The calculated gaps of GaN and AlN are 3.15 and 5.61 eV, against a measured 3.43 (Liu et al., MRS Proceedings) and 6.02 (Physical Review B 82, 075208, 2010). So these values are this method's, and aren't known to be a real contact's.", "properties": {}}, "notes": ["across this face the ordered alloy is a stack of pure planes, and each face is tried with only three of its four endings, so which parent compound's layer the contact meets, and a surplus of up to a plane, needn't be a preference", "on this polar face the barrier is rough, as the potential's slope in the semiconductor's middle is followed in a straight line to the face", "every interface is clean and at 0 K; the search lets the outer 3 to 4 Å of each crystal mix, which for a reactive metal can take up most or all of the contact, as that may be only 11 Å thick", "the search is short and can miss the lowest arrangement, and the barriers have no image lowering or band bending", "the k-mesh is shifted to leave out the zone's centre, so states at a band's very edge aren't sampled; a negative barrier means that the Fermi level lies in the band, and its size is rough", "VASP supplied the band edges' small steps from the k-mesh to the true extrema, and the spin–orbit shift", "the two mixed elements' chemical potentials differ as the energies of formation of AlN and GaN do, or as nearly as the contact allows", "in choosing the cells, any more or less N than a stoichiometric face has was priced at whichever end of the semiconductor's range of chemical potentials favours it least", "AlGaN₂ is an ordered crystal, which stands for the alloy with equal parts", "the search could add or remove outer atoms, so the element that meets the contact needn't be the one that usually ends this face"], "electron_barrier_eV": 1.7, "hole_barrier_eV": 2.48, "hse06_band_gap_eV": 4.18, "interface_energy_J_per_m2": 1.56, "interface_energy_with_no_reservoir_J_per_m2": 1.67, "values_are": "means over the cells", "cells_without_a_result": 0, "barrier_standard_error_eV": 0.16, "barrier_standard_error_is": "from the 0.27 eV by which such a contact's cells usually scatter", "chemical_potentials_against_the_elements_eV": {"Al": -2.6, "Ga": -0.65, "N": -0.65, "Ni": -0.25, "Sb": -0.25}, "cells": [{"contact_face": "(10-11)", "contact_strains_percent": [-1.1, -4.3], "area_angstrom2": 68.5, "formula": "Al32Ga40N72Ni26Sb30", "electron_barrier_eV": 1.78, "hole_barrier_eV": 2.4, "interface_energy_J_per_m2": 1.53, "rough_electron_barrier_at_the_opposite_face_eV": 1.61, "k_mesh": [4, 4, 1], "largest_force_eV_per_angstrom": 0.022, "relaxation_settled": true, "thickest_mixed_layer_angstrom": 0.0, "contact_atoms": 56, "contact_atoms_over_3.6_angstrom_from_the_semiconductors": 39, "structure_from_the_learned_potential": {"lattice_angstrom": [[-6.291, 0.0, 0.0], [3.145, -10.896, 0.0], [-0.794, 4.932, 37.441]], "species": ["Ni", "Ni", "Ni", "Sb", "Sb", "Sb", "Ni", "Ni", "Ni", "Sb", "Sb", "Sb", "Sb", "Ni", "Sb", "Sb", "Ni", "N", "N", "N", "N", "N", "N", "N", "N", "Ga", "Ga", "Ga", "Ga", "Ga", "Ga", "Ga", "Ga", "N", "N", "N", "N", "N", "N", "N", "N", "Al", "Al", "Al", "Al", "Al", "Al", "Al", "Al", "N", "N", "N", "N", "N", "N", "N", "N", "Ga", "Ga", "Ga", "Ga", "Ga", "Ga", "Ga", "Ga", "N", "N", "N", "N", "N", "N", "N", "N", "Al", "Al", "Al", "Al", "Al", "Al", "Al", "Al", "N", "N", "N", "N", "N", "N", "N", "N", "Ga", "Ga", "Ga", "Ga", "Ga", "Ga", "Ga", "Ga", "N", "N", "N", "N", "N", "N", "N", "N", "Al", "Al", "Al", "Al", "Al", "Al", "Al", "Al", "N", "N", "N", "N", "N", "N", "N", "N", "Ga", "Ga", "Ga", "Ga", "Ga", "Ga", "Ga", "Ga", "N", "N", "N", "N", "N", "N", "N", "N", "Al", "Al", "Al", "Al", "Al", "Al", "Al", "Al", "N", "N", "N", "N", "N", "N", "N", "N", "Ga", "Ga", "Ga", "Ga", "Ga", "Ga", "Ga", "Ga", "Sb", "Sb", "Sb", "Sb", "Sb", "Ni", "Ni", "Sb", "Ni", "Ni", "Ni", "Ni", "Sb", "Sb", "Sb", "Ni", "Ni", "Ni", "Sb", "Sb", "Sb", "Ni", "Ni", "Ni", "Sb", "Sb", "Sb", "Ni", "Ni", "Ni", "Sb", "Sb", "Sb", "Ni", "Ni", "Ni", "Sb", "Sb", "Sb"], "cartesian_positions_angstrom": [[-4.406, -1.735, -15.706], [-2.212, -8.954, -15.623], [-3.338, -5.354, -15.574], [0.796, -4.04, -15.364], [1.929, -7.692, -15.198], [-0.144, -0.351, -15.133], [-2.562, -1.19, -14.087], [-0.276, -8.266, -14.031], [-1.361, -4.712, -14.018], [-2.208, -8.798, -12.65], [-4.597, -2.264, -12.778], [-3.382, -5.531, -12.725], [-1.253, -2.641, -12.607], [-0.078, -0.258, -12.516], [0.058, -6.058, -12.586], [0.629, -10.239, -12.549], [1.748, -7.94, -12.502], [-0.005, -0.027, -10.537], [-3.168, -5.437, -10.538], [0.057, -10.825, -10.538], [-4.677, -2.685, -10.531], [-1.555, -2.731, -10.515], [-0.022, -5.506, -10.511], [1.572, -8.149, -10.498], [-1.641, -8.234, -10.54], [-4.701, -0.857, -9.894], [-3.204, -9.121, -9.811], [0.049, -3.645, -9.888], [-3.144, -3.63, -9.874], [-1.549, -0.894, -9.834], [-1.63, -6.409, -9.874], [-0.018, -9.015, -9.83], [1.582, -6.378, -9.804], [-4.704, -0.897, -7.925], [0.01, -3.638, -7.936], [-3.135, -3.635, -7.922], [-1.573, -0.914, -7.896], [-3.159, -9.09, -7.87], [-1.584, -6.364, -7.921], [1.572, -6.352, -7.875], [-0.009, -9.07, -7.886], [-1.586, -8.176, -7.302], [-4.708, -2.717, -7.335], [-6.283, -0.008, -7.304], [-1.566, -2.73, -7.322], [0.001, -10.892, -7.309], [-0.009, -5.449, -7.318], [1.566, -8.173, -7.289], [-3.144, -5.444, -7.307], [-1.578, -8.169, -5.424], [-3.146, -5.445, -5.429], [-4.717, -2.724, -5.448], [1.568, -8.17, -5.414], [-0.007, -5.446, -5.436], [-1.57, -2.727, -5.44], [-3.145, 0.001, -5.429], [0.002, -0.005, -5.425], [-3.148, -9.082, -4.75], [1.569, -6.351, -4.753], [0.003, -3.63, -4.757], [-0.005, -9.08, -4.749], [-1.575, -6.354, -4.75], [-3.145, -3.629, -4.756], [-4.716, -0.911, -4.753], [-1.572, -0.91, -4.754], [-3.145, -9.08, -2.798], [1.573, -6.356, -2.798], [0.0, -3.632, -2.798], [0.0, -9.08, -2.798], [-1.573, -6.356, -2.798], [-3.145, -3.632, -2.798], [-4.718, -0.908, -2.798], [-1.573, -0.908, -2.798], [-1.573, -8.172, -2.226], [-3.145, -5.448, -2.226], [-4.718, -2.724, -2.226], [1.573, -8.172, -2.226], [0.0, -5.448, -2.226], [-1.573, -2.724, -2.226], [-3.145, 0.0, -2.226], [0.0, 0.0, -2.226], [-1.573, -8.172, -0.334], [-3.145, -5.448, -0.334], [-4.718, -2.724, -0.334], [1.573, -8.172, -0.334], [0.0, -5.448, -0.334], [-1.573, -2.724, -0.334], [-3.145, 0.0, -0.334], [0.0, 0.0, -0.334], [-3.145, -9.08, 0.334], [1.573, -6.356, 0.334], [0.0, -3.632, 0.334], [0.0, -9.08, 0.334], [-1.573, -6.356, 0.334], [-3.145, -3.632, 0.334], [-4.718, -0.908, 0.334], [-1.573, -0.908, 0.334], [-3.145, -9.08, 2.3], [1.573, -6.356, 2.3], [0.0, -3.632, 2.3], [0.0, -9.08, 2.3], [-1.573, -6.356, 2.3], [-3.145, -3.632, 2.3], [-4.718, -0.908, 2.3], [-1.573, -0.908, 2.3], [-1.573, -8.172, 2.872], [-3.145, -5.448, 2.872], [-4.718, -2.724, 2.872], [1.573, -8.172, 2.872], [0.0, -5.448, 2.872], [-1.573, -2.724, 2.872], [-3.145, 0.0, 2.872], [0.0, 0.0, 2.872], [-1.575, -8.172, 4.775], [-3.147, -5.446, 4.769], [-4.719, -2.718, 4.767], [1.573, -8.177, 4.772], [0.0, -5.445, 4.772], [-1.573, -2.72, 4.773], [-3.145, -0.001, 4.778], [-0.003, -0.001, 4.771], [-3.146, -9.086, 5.425], [1.573, -6.359, 5.413], [0.003, -3.624, 5.422], [-0.0, -9.081, 5.425], [-1.574, -6.353, 5.417], [-3.149, -3.626, 5.418], [-4.723, -0.905, 5.43], [-1.571, -0.906, 5.437], [-3.152, -3.628, 7.385], [-4.727, -0.902, 7.404], [1.575, -6.364, 7.386], [0.01, -3.622, 7.396], [-3.145, -9.089, 7.404], [-1.572, -6.352, 7.398], [0.001, -9.081, 7.408], [-1.567, -0.909, 7.426], [0.011, -5.438, 7.92], [-3.154, -5.436, 7.934], [-1.58, -8.173, 7.937], [-1.579, -2.739, 7.949], [1.581, -8.177, 7.946], [-3.156, -0.009, 7.956], [-4.708, -2.708, 7.976], [-6.284, 0.002, 7.999], [0.021, -5.42, 9.829], [-1.595, -2.775, 9.853], [-3.171, -5.448, 9.842], [-3.164, -0.011, 9.86], [-1.582, -8.161, 9.855], [1.583, -8.175, 9.867], [-4.696, -2.685, 9.882], [-0.009, 0.016, 9.942], [-1.57, -6.324, 10.411], [-1.597, -0.947, 10.465], [0.008, -9.086, 10.442], [0.014, -3.603, 10.486], [1.556, -6.357, 10.485], [-3.15, -9.038, 10.615], [-3.182, -3.661, 10.625], [-4.722, -0.889, 10.694], [-2.494, -1.816, 12.914], [-1.584, -5.615, 12.985], [-0.501, -9.232, 13.012], [0.54, -2.962, 13.122], [1.652, -6.408, 13.197], [-4.686, -0.684, 13.195], [-3.537, -4.085, 13.194], [2.7, -10.185, 13.397], [-2.636, -7.928, 13.245], [-1.473, -3.544, 14.564], [-0.447, -7.193, 14.576], [0.557, -10.821, 14.649], [-4.76, -0.65, 15.801], [-3.677, -4.234, 15.766], [-2.636, -7.894, 15.802], [0.455, -2.958, 16.058], [1.522, -6.566, 16.04], [2.566, -10.194, 16.066], [-1.663, -1.627, 16.327], [0.439, -8.866, 16.336], [-0.606, -5.248, 16.32], [-1.726, -9.585, 17.506], [-2.779, -5.917, 17.479], [-3.83, -2.328, 17.506], [2.407, -10.267, 18.704], [1.358, -6.617, 18.686], [0.318, -3.021, 18.717], [0.269, -8.942, 18.955], [-0.769, -5.314, 18.964], [-1.822, -1.686, 18.958], [-3.968, -0.376, 19.229], [-1.888, -7.62, 19.186], [-2.923, -4.003, 19.228], [2.23, -8.288, 20.424], [1.233, -4.713, 20.496], [0.175, -1.082, 20.425], [0.074, -9.02, 21.583], [-0.948, -5.397, 21.613], [-1.992, -1.726, 21.599]]}, "structure_relaxed_in_r2scan": {"lattice_angstrom": [[-6.291, 0.0, 0.0], [3.145, -10.896, 0.0], [-0.852, 4.983, 37.543]], "species": ["Ni", "Ni", "Ni", "Sb", "Sb", "Sb", "Ni", "Ni", "Ni", "Sb", "Sb", "Sb", "Sb", "Ni", "Sb", "Sb", "Ni", "N", "N", "N", "N", "N", "N", "N", "N", "Ga", "Ga", "Ga", "Ga", "Ga", "Ga", "Ga", "Ga", "N", "N", "N", "N", "N", "N", "N", "N", "Al", "Al", "Al", "Al", "Al", "Al", "Al", "Al", "N", "N", "N", "N", "N", "N", "N", "N", "Ga", "Ga", "Ga", "Ga", "Ga", "Ga", "Ga", "Ga", "N", "N", "N", "N", "N", "N", "N", "N", "Al", "Al", "Al", "Al", "Al", "Al", "Al", "Al", "N", "N", "N", "N", "N", "N", "N", "N", "Ga", "Ga", "Ga", "Ga", "Ga", "Ga", "Ga", "Ga", "N", "N", "N", "N", "N", "N", "N", "N", "Al", "Al", "Al", "Al", "Al", "Al", "Al", "Al", "N", "N", "N", "N", "N", "N", "N", "N", "Ga", "Ga", "Ga", "Ga", "Ga", "Ga", "Ga", "Ga", "N", "N", "N", "N", "N", "N", "N", "N", "Al", "Al", "Al", "Al", "Al", "Al", "Al", "Al", "N", "N", "N", "N", "N", "N", "N", "N", "Ga", "Ga", "Ga", "Ga", "Ga", "Ga", "Ga", "Ga", "Sb", "Sb", "Sb", "Sb", "Sb", "Ni", "Ni", "Sb", "Ni", "Ni", "Ni", "Ni", "Sb", "Sb", "Sb", "Ni", "Ni", "Ni", "Sb", "Sb", "Sb", "Ni", "Ni", "Ni", "Sb", "Sb", "Sb", "Ni", "Ni", "Ni", "Sb", "Sb", "Sb", "Ni", "Ni", "Ni", "Sb", "Sb", "Sb"], "cartesian_positions_angstrom": [[-4.384, -1.784, -15.673], [-2.186, -8.962, -15.647], [-3.318, -5.384, -15.603], [0.828, -4.079, -15.414], [1.953, -7.715, -15.225], [-0.104, -0.358, -15.15], [-2.448, -1.184, -14.128], [-0.24, -8.301, -14.101], [-1.328, -4.717, -14.073], [-2.247, -8.833, -12.766], [-4.548, -2.258, -12.804], [-3.397, -5.518, -12.751], [-1.234, -2.672, -12.608], [-0.14, -0.279, -12.521], [0.011, -6.089, -12.596], [0.584, -10.234, -12.55], [1.713, -7.946, -12.467], [-0.011, -0.025, -10.521], [-3.177, -5.433, -10.522], [0.059, -10.823, -10.511], [-4.674, -2.679, -10.513], [-1.544, -2.731, -10.504], [-0.027, -5.5, -10.51], [1.564, -8.15, -10.469], [-1.634, -8.222, -10.506], [-4.705, -0.853, -9.904], [-3.194, -9.113, -9.835], [0.058, -3.645, -9.893], [-3.142, -3.626, -9.881], [-1.548, -0.892, -9.836], [-1.635, -6.406, -9.878], [-0.028, -9.01, -9.82], [1.575, -6.373, -9.816], [-4.706, -0.894, -7.912], [0.012, -3.64, -7.924], [-3.133, -3.634, -7.911], [-1.574, -0.914, -7.882], [-3.162, -9.089, -7.865], [-1.586, -6.36, -7.904], [1.569, -6.35, -7.867], [-0.009, -9.07, -7.862], [-1.589, -8.174, -7.31], [-4.706, -2.715, -7.344], [-6.284, -0.004, -7.314], [-1.565, -2.73, -7.327], [0.0, -10.891, -7.312], [-0.011, -5.45, -7.321], [1.566, -8.173, -7.298], [-3.146, -5.442, -7.314], [-1.578, -8.168, -5.417], [-3.147, -5.444, -5.422], [-4.716, -2.723, -5.442], [1.57, -8.169, -5.409], [-0.006, -5.445, -5.427], [-1.568, -2.726, -5.432], [-3.144, 0.0, -5.42], [0.003, -0.004, -5.42], [-3.148, -9.081, -4.757], [1.569, -6.352, -4.759], [0.004, -3.63, -4.763], [-0.005, -9.078, -4.757], [-1.576, -6.353, -4.757], [-3.144, -3.628, -4.763], [-4.716, -0.91, -4.76], [-1.571, -0.909, -4.761], [-3.145, -9.08, -2.798], [1.573, -6.356, -2.798], [0.0, -3.632, -2.798], [0.0, -9.08, -2.798], [-1.573, -6.356, -2.798], [-3.145, -3.632, -2.798], [-4.718, -0.908, -2.798], [-1.573, -0.908, -2.798], [-1.573, -8.172, -2.226], [-3.145, -5.448, -2.226], [-4.718, -2.724, -2.226], [1.573, -8.172, -2.226], [0.0, -5.448, -2.226], [-1.573, -2.724, -2.226], [-3.145, 0.0, -2.226], [0.0, 0.0, -2.226], [-1.573, -8.172, -0.334], [-3.145, -5.448, -0.334], [-4.718, -2.724, -0.334], [1.573, -8.172, -0.334], [0.0, -5.448, -0.334], [-1.573, -2.724, -0.334], [-3.145, 0.0, -0.334], [0.0, 0.0, -0.334], [-3.145, -9.08, 0.334], [1.573, -6.356, 0.334], [0.0, -3.632, 0.334], [0.0, -9.08, 0.334], [-1.573, -6.356, 0.334], [-3.145, -3.632, 0.334], [-4.718, -0.908, 0.334], [-1.573, -0.908, 0.334], [-3.145, -9.08, 2.3], [1.573, -6.356, 2.3], [0.0, -3.632, 2.3], [0.0, -9.08, 2.3], [-1.573, -6.356, 2.3], [-3.145, -3.632, 2.3], [-4.718, -0.908, 2.3], [-1.573, -0.908, 2.3], [-1.573, -8.172, 2.872], [-3.145, -5.448, 2.872], [-4.718, -2.724, 2.872], [1.573, -8.172, 2.872], [0.0, -5.448, 2.872], [-1.573, -2.724, 2.872], [-3.145, 0.0, 2.872], [0.0, 0.0, 2.872], [-1.571, -8.173, 4.768], [-3.143, -5.446, 4.762], [-4.715, -2.718, 4.76], [1.576, -8.176, 4.765], [0.003, -5.445, 4.764], [-1.569, -2.72, 4.766], [-3.142, -0.002, 4.77], [0.001, -0.002, 4.765], [-3.142, -9.087, 5.432], [1.577, -6.358, 5.419], [0.008, -3.624, 5.428], [0.003, -9.082, 5.43], [-1.57, -6.353, 5.424], [-3.146, -3.627, 5.424], [-4.719, -0.906, 5.437], [-1.566, -0.907, 5.444], [-3.147, -3.63, 7.378], [-4.721, -0.902, 7.397], [1.579, -6.365, 7.376], [0.016, -3.621, 7.385], [-3.14, -9.091, 7.396], [-1.567, -6.351, 7.389], [0.004, -9.082, 7.395], [-1.562, -0.911, 7.415], [0.017, -5.435, 7.935], [-3.151, -5.439, 7.95], [-1.574, -8.172, 7.95], [-1.573, -2.742, 7.965], [1.584, -8.178, 7.957], [-3.148, -0.009, 7.972], [-4.701, -2.708, 7.991], [-6.28, -0.001, 8.017], [0.025, -5.416, 9.824], [-1.591, -2.774, 9.849], [-3.168, -5.454, 9.837], [-3.156, -0.009, 9.855], [-1.574, -8.16, 9.848], [1.584, -8.176, 9.856], [-4.687, -2.684, 9.88], [-0.001, 0.015, 9.945], [-1.564, -6.324, 10.441], [-1.596, -0.946, 10.508], [0.012, -9.088, 10.475], [0.022, -3.593, 10.512], [1.557, -6.358, 10.513], [-3.145, -9.032, 10.621], [-3.176, -3.67, 10.65], [-4.708, -0.886, 10.715], [-2.52, -1.848, 12.948], [-1.584, -5.647, 13.008], [-0.503, -9.249, 13.044], [0.514, -2.963, 13.161], [1.624, -6.434, 13.212], [-4.705, -0.682, 13.22], [-3.558, -4.117, 13.206], [2.636, -10.197, 13.377], [-2.661, -7.947, 13.281], [-1.487, -3.551, 14.621], [-0.447, -7.212, 14.623], [0.518, -10.851, 14.713], [-4.819, -0.672, 15.821], [-3.734, -4.239, 15.756], [-2.676, -7.901, 15.821], [0.4, -2.981, 16.172], [1.492, -6.565, 16.132], [2.531, -10.197, 16.087], [-1.709, -1.631, 16.383], [0.402, -8.875, 16.38], [-0.654, -5.269, 16.356], [-1.763, -9.586, 17.544], [-2.815, -5.906, 17.519], [-3.876, -2.335, 17.552], [2.375, -10.254, 18.746], [1.333, -6.602, 18.761], [0.28, -3.034, 18.799], [0.231, -8.933, 19.013], [-0.822, -5.333, 19.034], [-1.86, -1.663, 19.008], [-4.007, -0.366, 19.291], [-1.933, -7.621, 19.27], [-2.97, -3.992, 19.296], [2.201, -8.266, 20.49], [1.183, -4.701, 20.587], [0.142, -1.073, 20.47], [0.043, -8.99, 21.642], [-0.984, -5.38, 21.699], [-2.022, -1.696, 21.644]]}}, {"contact_face": "(10-11)", "contact_strains_percent": [-1.1, -4.3], "area_angstrom2": 68.5, "formula": "Al32Ga40N72Ni26Sb30", "electron_barrier_eV": 1.73, "hole_barrier_eV": 2.45, "interface_energy_J_per_m2": 1.54, "rough_electron_barrier_at_the_opposite_face_eV": 1.59, "k_mesh": [4, 4, 1], "largest_force_eV_per_angstrom": 0.047, "relaxation_settled": true, "thickest_mixed_layer_angstrom": 0.0, "contact_atoms": 56, "contact_atoms_over_3.6_angstrom_from_the_semiconductors": 39, "structure_from_the_learned_potential": {"lattice_angstrom": [[-6.291, 0.0, 0.0], [3.145, -10.896, 0.0], [-3.647, 2.439, 37.452]], "species": ["Ni", "Ni", "Ni", "Sb", "Sb", "Sb", "Ni", "Ni", "Ni", "Sb", "Sb", "Sb", "Sb", "Sb", "Ni", "Sb", "Ni", "N", "N", "N", "N", "N", "N", "N", "N", "Ga", "Ga", "Ga", "Ga", "Ga", "Ga", "Ga", "Ga", "N", "N", "N", "N", "N", "N", "N", "N", "Al", "Al", "Al", "Al", "Al", "Al", "Al", "Al", "N", "N", "N", "N", "N", "N", "N", "N", "Ga", "Ga", "Ga", "Ga", "Ga", "Ga", "Ga", "Ga", "N", "N", "N", "N", "N", "N", "N", "N", "Al", "Al", "Al", "Al", "Al", "Al", "Al", "Al", "N", "N", "N", "N", "N", "N", "N", "N", "Ga", "Ga", "Ga", "Ga", "Ga", "Ga", "Ga", "Ga", "N", "N", "N", "N", "N", "N", "N", "N", "Al", "Al", "Al", "Al", "Al", "Al", "Al", "Al", "N", "N", "N", "N", "N", "N", "N", "N", "Ga", "Ga", "Ga", "Ga", "Ga", "Ga", "Ga", "Ga", "N", "N", "N", "N", "N", "N", "N", "N", "Al", "Al", "Al", "Al", "Al", "Al", "Al", "Al", "N", "N", "N", "N", "N", "N", "N", "N", "Ga", "Ga", "Ga", "Ga", "Ga", "Ga", "Ga", "Ga", "Sb", "Sb", "Sb", "Sb", "Sb", "Ni", "Sb", "Ni", "Ni", "Ni", "Ni", "Ni", "Sb", "Sb", "Ni", "Ni", "Sb", "Ni", "Sb", "Sb", "Sb", "Ni", "Ni", "Ni", "Sb", "Sb", "Sb", "Ni", "Ni", "Ni", "Sb", "Sb", "Sb", "Ni", "Ni", "Ni", "Sb", "Sb", "Sb"], "cartesian_positions_angstrom": [[-0.272, -6.464, -15.696], [0.684, -10.141, -15.623], [-1.34, -2.842, -15.583], [0.81, -4.159, -15.371], [-0.308, -0.5, -15.209], [1.758, -7.847, -15.128], [-2.137, -7.003, -14.089], [-1.246, -10.836, -14.048], [-3.321, -3.481, -14.04], [0.693, -10.302, -12.654], [-0.073, -5.956, -12.768], [-1.34, -2.612, -12.735], [-3.437, -5.535, -12.603], [-4.767, -2.164, -12.607], [1.708, -7.943, -12.508], [-2.102, -8.848, -12.549], [-0.111, -0.224, -12.507], [-1.557, -2.728, -10.555], [1.58, -8.14, -10.522], [-1.623, -8.251, -10.519], [-0.028, -5.492, -10.526], [-4.693, -2.674, -10.525], [-3.166, -5.44, -10.507], [0.002, -0.018, -10.505], [0.069, -10.851, -10.548], [0.01, -3.657, -9.901], [0.018, -9.052, -9.848], [-1.595, -6.404, -9.88], [-3.126, -3.61, -9.878], [-1.549, -0.908, -9.843], [1.541, -6.375, -9.815], [-3.217, -9.116, -9.794], [-4.687, -0.824, -9.852], [0.008, -3.634, -7.94], [-1.585, -6.369, -7.926], [-3.139, -3.633, -7.932], [-0.003, -9.071, -7.896], [1.568, -6.352, -7.881], [-1.569, -0.916, -7.894], [-3.159, -9.086, -7.862], [-4.702, -0.898, -7.904], [0.01, -10.891, -7.306], [-0.01, -5.447, -7.322], [-1.566, -2.728, -7.322], [-3.147, -5.447, -7.316], [-4.713, -2.721, -7.332], [-1.58, -8.177, -7.303], [0.004, -0.009, -7.298], [1.564, -8.169, -7.287], [-1.575, -8.169, -5.424], [-3.146, -5.445, -5.436], [-4.718, -2.726, -5.446], [1.568, -8.169, -5.413], [-0.008, -5.445, -5.44], [-1.572, -2.728, -5.44], [-3.143, 0.001, -5.426], [0.002, -0.004, -5.42], [-3.147, -9.081, -4.75], [1.569, -6.35, -4.754], [0.001, -3.631, -4.757], [-0.004, -9.08, -4.748], [-1.576, -6.353, -4.752], [-3.145, -3.63, -4.757], [-4.715, -0.911, -4.753], [-1.572, -0.911, -4.753], [-3.145, -9.08, -2.798], [1.573, -6.356, -2.798], [0.0, -3.632, -2.798], [0.0, -9.08, -2.798], [-1.573, -6.356, -2.798], [-3.145, -3.632, -2.798], [-4.718, -0.908, -2.798], [-1.573, -0.908, -2.798], [-1.573, -8.172, -2.226], [-3.145, -5.448, -2.226], [-4.718, -2.724, -2.226], [1.573, -8.172, -2.226], [0.0, -5.448, -2.226], [-1.573, -2.724, -2.226], [-3.145, 0.0, -2.226], [0.0, 0.0, -2.226], [-1.573, -8.172, -0.334], [-3.145, -5.448, -0.334], [-4.718, -2.724, -0.334], [1.573, -8.172, -0.334], [0.0, -5.448, -0.334], [-1.573, -2.724, -0.334], [-3.145, 0.0, -0.334], [0.0, 0.0, -0.334], [-3.145, -9.08, 0.334], [1.573, -6.356, 0.334], [0.0, -3.632, 0.334], [0.0, -9.08, 0.334], [-1.573, -6.356, 0.334], [-3.145, -3.632, 0.334], [-4.718, -0.908, 0.334], [-1.573, -0.908, 0.334], [-3.145, -9.08, 2.3], [1.573, -6.356, 2.3], [0.0, -3.632, 2.3], [0.0, -9.08, 2.3], [-1.573, -6.356, 2.3], [-3.145, -3.632, 2.3], [-4.718, -0.908, 2.3], [-1.573, -0.908, 2.3], [-1.573, -8.172, 2.872], [-3.145, -5.448, 2.872], [-4.718, -2.724, 2.872], [1.573, -8.172, 2.872], [0.0, -5.448, 2.872], [-1.573, -2.724, 2.872], [-3.145, 0.0, 2.872], [0.0, 0.0, 2.872], [-1.576, -8.17, 4.773], [-3.147, -5.45, 4.77], [-4.72, -2.725, 4.77], [1.572, -8.168, 4.777], [-0.002, -5.445, 4.776], [-1.572, -2.726, 4.771], [-3.146, 0.002, 4.768], [-0.003, -0.0, 4.772], [-3.146, -9.082, 5.423], [1.572, -6.349, 5.429], [0.001, -3.628, 5.433], [-0.004, -9.08, 5.418], [-1.574, -6.353, 5.424], [-3.146, -3.633, 5.42], [-4.717, -0.909, 5.417], [-1.576, -0.911, 5.423], [-3.143, -3.637, 7.386], [-4.713, -0.908, 7.383], [-0.006, -9.079, 7.394], [-1.58, -0.914, 7.4], [-1.574, -6.354, 7.402], [1.572, -6.346, 7.416], [0.005, -3.626, 7.419], [-3.146, -9.087, 7.408], [1.565, -8.171, 7.926], [0.004, -0.024, 7.94], [-0.012, -5.442, 7.96], [-1.573, -8.166, 7.947], [-4.695, -2.714, 7.961], [-0.007, -10.897, 7.951], [-1.587, -2.732, 7.958], [-3.136, -5.435, 7.969], [-4.668, -2.692, 9.857], [1.558, -8.161, 9.839], [-0.004, -0.047, 9.846], [-1.604, -2.75, 9.869], [-3.13, -5.44, 9.883], [-0.031, -5.434, 9.894], [-0.003, -10.879, 9.864], [-1.584, -8.169, 9.872], [-3.174, -9.105, 10.414], [0.014, -3.581, 10.44], [1.562, -6.342, 10.443], [-1.595, -0.93, 10.495], [-1.598, -6.371, 10.599], [0.002, -9.072, 10.51], [-4.705, -0.873, 10.628], [-3.156, -3.642, 10.683], [0.695, -2.622, 12.923], [-3.346, -9.724, 12.995], [-4.412, -6.142, 13.032], [-2.327, -1.496, 13.119], [-0.27, -8.944, 13.21], [-3.387, -3.777, 13.181], [-1.342, -5.171, 13.339], [-4.529, -0.371, 13.192], [-2.285, -7.436, 13.3], [-0.302, -0.898, 14.575], [1.806, -8.171, 14.596], [0.794, -4.534, 14.635], [-3.322, -3.813, 15.786], [-4.398, -0.212, 15.779], [-2.247, -1.507, 16.023], [-1.207, -5.161, 16.058], [-2.299, -7.468, 15.83], [-0.161, -8.784, 16.074], [0.919, -6.485, 16.343], [1.964, -10.109, 16.335], [-0.121, -2.833, 16.316], [-2.153, -9.421, 17.507], [-4.239, -2.136, 17.501], [-3.207, -5.772, 17.497], [-0.01, -8.706, 18.72], [-2.096, -1.457, 18.698], [-1.042, -5.098, 18.696], [2.134, -10.041, 18.956], [0.04, -2.776, 18.95], [1.083, -6.414, 18.976], [-3.052, -7.719, 19.232], [-5.151, -0.458, 19.233], [-4.096, -4.094, 19.204], [0.141, -10.642, 20.428], [-1.917, -3.432, 20.432], [-0.919, -7.004, 20.498], [2.312, -9.995, 21.59], [0.241, -2.702, 21.585], [1.266, -6.324, 21.617]]}, "structure_relaxed_in_r2scan": {"lattice_angstrom": [[-6.291, 0.0, 0.0], [3.145, -10.896, 0.0], [-3.616, 2.374, 37.552]], "species": ["Ni", "Ni", "Ni", "Sb", "Sb", "Sb", "Ni", "Ni", "Ni", "Sb", "Sb", "Sb", "Sb", "Sb", "Ni", "Sb", "Ni", "N", "N", "N", "N", "N", "N", "N", "N", "Ga", "Ga", "Ga", "Ga", "Ga", "Ga", "Ga", "Ga", "N", "N", "N", "N", "N", "N", "N", "N", "Al", "Al", "Al", "Al", "Al", "Al", "Al", "Al", "N", "N", "N", "N", "N", "N", "N", "N", "Ga", "Ga", "Ga", "Ga", "Ga", "Ga", "Ga", "Ga", "N", "N", "N", "N", "N", "N", "N", "N", "Al", "Al", "Al", "Al", "Al", "Al", "Al", "Al", "N", "N", "N", "N", "N", "N", "N", "N", "Ga", "Ga", "Ga", "Ga", "Ga", "Ga", "Ga", "Ga", "N", "N", "N", "N", "N", "N", "N", "N", "Al", "Al", "Al", "Al", "Al", "Al", "Al", "Al", "N", "N", "N", "N", "N", "N", "N", "N", "Ga", "Ga", "Ga", "Ga", "Ga", "Ga", "Ga", "Ga", "N", "N", "N", "N", "N", "N", "N", "N", "Al", "Al", "Al", "Al", "Al", "Al", "Al", "Al", "N", "N", "N", "N", "N", "N", "N", "N", "Ga", "Ga", "Ga", "Ga", "Ga", "Ga", "Ga", "Ga", "Sb", "Sb", "Sb", "Sb", "Sb", "Ni", "Sb", "Ni", "Ni", "Ni", "Ni", "Ni", "Sb", "Sb", "Ni", "Ni", "Sb", "Ni", "Sb", "Sb", "Sb", "Ni", "Ni", "Ni", "Sb", "Sb", "Sb", "Ni", "Ni", "Ni", "Sb", "Sb", "Sb", "Ni", "Ni", "Ni", "Sb", "Sb", "Sb"], "cartesian_positions_angstrom": [[-0.3, -6.425, -15.657], [0.654, -10.136, -15.642], [-1.363, -2.823, -15.609], [0.78, -4.125, -15.412], [-0.332, -0.491, -15.234], [1.714, -7.846, -15.152], [-2.251, -7.021, -14.128], [-1.279, -10.826, -14.094], [-3.358, -3.491, -14.074], [0.718, -10.281, -12.733], [-0.13, -5.956, -12.792], [-1.318, -2.653, -12.769], [-3.463, -5.526, -12.602], [-4.728, -2.132, -12.622], [1.751, -7.929, -12.513], [-2.065, -8.856, -12.55], [-0.093, -0.224, -12.468], [-1.547, -2.73, -10.537], [1.583, -8.139, -10.503], [-1.627, -8.245, -10.494], [-0.032, -5.49, -10.497], [-4.687, -2.668, -10.527], [-3.18, -5.439, -10.497], [0.01, -0.012, -10.473], [0.065, -10.85, -10.522], [0.017, -3.653, -9.909], [0.02, -9.054, -9.859], [-1.601, -6.398, -9.88], [-3.122, -3.605, -9.887], [-1.552, -0.907, -9.862], [1.532, -6.376, -9.818], [-3.218, -9.111, -9.793], [-4.678, -0.825, -9.852], [0.013, -3.633, -7.927], [-1.588, -6.368, -7.909], [-3.138, -3.633, -7.922], [-0.002, -9.07, -7.882], [1.569, -6.355, -7.866], [-1.566, -0.916, -7.885], [-3.158, -9.088, -7.847], [-4.7, -0.901, -7.887], [0.013, -10.891, -7.314], [-0.01, -5.446, -7.331], [-1.562, -2.726, -7.331], [-3.148, -5.446, -7.32], [-4.71, -2.722, -7.333], [-1.578, -8.177, -7.308], [0.005, -0.011, -7.306], [1.565, -8.17, -7.291], [-1.574, -8.17, -5.416], [-3.145, -5.444, -5.428], [-4.715, -2.726, -5.435], [1.57, -8.168, -5.406], [-0.007, -5.445, -5.433], [-1.57, -2.728, -5.433], [-3.14, 0.002, -5.42], [0.004, -0.004, -5.415], [-3.146, -9.081, -4.757], [1.569, -6.349, -4.761], [0.003, -3.632, -4.763], [-0.002, -9.08, -4.754], [-1.575, -6.354, -4.758], [-3.143, -3.63, -4.761], [-4.712, -0.91, -4.76], [-1.57, -0.912, -4.76], [-3.145, -9.08, -2.798], [1.573, -6.356, -2.798], [0.0, -3.632, -2.798], [0.0, -9.08, -2.798], [-1.573, -6.356, -2.798], [-3.145, -3.632, -2.798], [-4.718, -0.908, -2.798], [-1.573, -0.908, -2.798], [-1.573, -8.172, -2.226], [-3.145, -5.448, -2.226], [-4.718, -2.724, -2.226], [1.573, -8.172, -2.226], [0.0, -5.448, -2.226], [-1.573, -2.724, -2.226], [-3.145, 0.0, -2.226], [0.0, 0.0, -2.226], [-1.573, -8.172, -0.334], [-3.145, -5.448, -0.334], [-4.718, -2.724, -0.334], [1.573, -8.172, -0.334], [0.0, -5.448, -0.334], [-1.573, -2.724, -0.334], [-3.145, 0.0, -0.334], [0.0, 0.0, -0.334], [-3.145, -9.08, 0.334], [1.573, -6.356, 0.334], [0.0, -3.632, 0.334], [0.0, -9.08, 0.334], [-1.573, -6.356, 0.334], [-3.145, -3.632, 0.334], [-4.718, -0.908, 0.334], [-1.573, -0.908, 0.334], [-3.145, -9.08, 2.3], [1.573, -6.356, 2.3], [0.0, -3.632, 2.3], [0.0, -9.08, 2.3], [-1.573, -6.356, 2.3], [-3.145, -3.632, 2.3], [-4.718, -0.908, 2.3], [-1.573, -0.908, 2.3], [-1.573, -8.172, 2.872], [-3.145, -5.448, 2.872], [-4.718, -2.724, 2.872], [1.573, -8.172, 2.872], [0.0, -5.448, 2.872], [-1.573, -2.724, 2.872], [-3.145, 0.0, 2.872], [0.0, 0.0, 2.872], [-1.575, -8.168, 4.766], [-3.144, -5.446, 4.764], [-4.719, -2.721, 4.762], [1.572, -8.167, 4.77], [-0.0, -5.442, 4.768], [-1.571, -2.722, 4.764], [-3.145, 0.004, 4.762], [-0.003, 0.002, 4.766], [-3.145, -9.079, 5.43], [1.573, -6.347, 5.431], [0.002, -3.624, 5.437], [-0.004, -9.078, 5.425], [-1.573, -6.351, 5.43], [-3.146, -3.629, 5.425], [-4.717, -0.905, 5.423], [-1.577, -0.908, 5.43], [-3.146, -3.63, 7.376], [-4.716, -0.901, 7.376], [-0.008, -9.074, 7.386], [-1.585, -0.909, 7.391], [-1.572, -6.349, 7.394], [1.574, -6.343, 7.397], [0.004, -3.617, 7.404], [-3.148, -9.083, 7.398], [1.564, -8.165, 7.94], [-0.002, -0.02, 7.958], [-0.005, -5.432, 7.966], [-1.576, -8.162, 7.965], [-4.697, -2.706, 7.977], [-0.011, -10.889, 7.971], [-1.589, -2.727, 7.974], [-3.138, -5.429, 7.977], [-4.673, -2.678, 9.858], [1.554, -8.152, 9.83], [-0.016, -0.035, 9.846], [-1.61, -2.746, 9.865], [-3.132, -5.431, 9.869], [-0.015, -5.42, 9.875], [-0.013, -10.866, 9.866], [-1.588, -8.159, 9.874], [-3.183, -9.094, 10.452], [0.01, -3.565, 10.482], [1.569, -6.336, 10.472], [-1.608, -0.926, 10.527], [-1.588, -6.347, 10.59], [0.001, -9.061, 10.545], [-4.716, -0.859, 10.657], [-3.167, -3.639, 10.697], [0.71, -2.616, 12.967], [-3.374, -9.737, 13.027], [-4.425, -6.149, 13.071], [-2.3, -1.504, 13.162], [-0.263, -8.94, 13.232], [-3.373, -3.797, 13.201], [-1.313, -5.218, 13.291], [-4.515, -0.36, 13.223], [-2.305, -7.468, 13.373], [-0.294, -0.91, 14.646], [1.778, -8.185, 14.647], [0.792, -4.54, 14.692], [-3.29, -3.823, 15.797], [-4.37, -0.226, 15.798], [-2.229, -1.512, 16.107], [-1.199, -5.18, 16.116], [-2.281, -7.484, 15.861], [-0.144, -8.8, 16.179], [0.932, -6.492, 16.388], [1.988, -10.114, 16.378], [-0.107, -2.859, 16.373], [-2.136, -9.451, 17.562], [-4.224, -2.182, 17.546], [-3.202, -5.785, 17.538], [0.003, -8.728, 18.801], [-2.091, -1.493, 18.758], [-1.042, -5.134, 18.77], [2.154, -10.076, 19.009], [0.048, -2.81, 19.011], [1.104, -6.431, 19.053], [-3.032, -7.749, 19.301], [-5.134, -0.496, 19.298], [-4.08, -4.121, 19.29], [0.156, -10.673, 20.481], [-1.913, -3.48, 20.509], [-0.904, -7.051, 20.585], [2.32, -10.046, 21.64], [0.243, -2.754, 21.653], [1.265, -6.374, 21.713]]}}, {"contact_face": "(0001)", "contact_strains_percent": [5.9, 5.9], "area_angstrom2": 60.0, "formula": "Al28Ga35N63Ni22Sb24", "electron_barrier_eV": 1.6, "hole_barrier_eV": 2.59, "interface_energy_J_per_m2": 1.63, "rough_electron_barrier_at_the_opposite_face_eV": 2.3, "k_mesh": [4, 4, 1], "largest_force_eV_per_angstrom": 0.116, "relaxation_settled": true, "thickest_mixed_layer_angstrom": 0.0, "contact_atoms": 46, "contact_atoms_over_3.6_angstrom_from_the_semiconductors": 31, "structure_from_the_learned_potential": {"lattice_angstrom": [[-1.573, 8.172, 0.0], [-6.291, -5.448, 0.0], [1.991, 2.526, 37.771]], "species": ["Sb", "Sb", "Sb", "Sb", "Ni", "Ni", "Ni", "Sb", "Sb", "Sb", "Sb", "Ni", "Ni", "N", "N", "N", "N", "N", "N", "N", "Ga", "Ga", "Ga", "Ga", "Ga", "Ga", "Ga", "N", "N", "N", "N", "N", "N", "N", "Al", "Al", "Al", "Al", "Al", "Al", "Al", "N", "N", "N", "N", "N", "N", "N", "Ga", "Ga", "Ga", "Ga", "Ga", "Ga", "Ga", "N", "N", "N", "N", "N", "N", "N", "Al", "Al", "Al", "Al", "Al", "Al", "Al", "N", "N", "N", "N", "N", "N", "N", "Ga", "Ga", "Ga", "Ga", "Ga", "Ga", "Ga", "N", "N", "N", "N", "N", "N", "N", "Al", "Al", "Al", "Al", "Al", "Al", "Al", "N", "N", "N", "N", "N", "N", "N", "Ga", "Ga", "Ga", "Ga", "Ga", "Ga", "Ga", "N", "N", "N", "N", "N", "N", "N", "Al", "Al", "Al", "Al", "Al", "Al", "Al", "N", "N", "N", "N", "N", "N", "N", "Ga", "Ga", "Ga", "Ga", "Ga", "Ga", "Ga", "Sb", "Sb", "Sb", "Sb", "Ni", "Ni", "Ni", "Ni", "Ni", "Sb", "Sb", "Sb", "Sb", "Ni", "Ni", "Ni", "Ni", "Sb", "Sb", "Sb", "Sb", "Ni", "Ni", "Ni", "Ni", "Sb", "Sb", "Sb", "Sb", "Ni", "Ni", "Ni", "Ni"], "cartesian_positions_angstrom": [[-0.403, 1.134, -15.089], [-1.135, 5.249, -15.051], [-3.55, -1.634, -15.122], [-4.369, 2.465, -15.046], [-1.3, -1.102, -13.804], [-5.931, 4.305, -13.814], [-5.13, 0.081, -13.739], [-3.339, 4.861, -12.628], [-7.065, 2.295, -12.58], [-5.575, -2.142, -12.544], [-2.969, 0.458, -12.558], [-4.531, 2.566, -12.486], [-1.777, 2.761, -12.416], [-7.775, 2.703, -10.565], [-3.186, 5.403, -10.557], [-4.791, -2.644, -10.558], [-4.715, 2.71, -10.504], [-3.114, 0.012, -10.492], [-1.59, 2.71, -10.509], [-6.302, 0.009, -10.424], [-1.528, -0.932, -9.93], [-4.793, 4.529, -9.898], [-6.307, -3.647, -9.877], [-1.544, 4.542, -9.871], [-4.745, -0.853, -9.828], [-3.156, 1.855, -9.804], [-6.234, 1.768, -9.782], [-1.557, -0.913, -7.955], [-4.737, 4.546, -7.93], [-6.294, -3.64, -7.918], [-1.588, 4.53, -7.893], [-4.7, -0.909, -7.876], [-3.146, 1.813, -7.867], [-6.285, 1.827, -7.845], [-6.296, -0.006, -7.319], [-3.151, 5.445, -7.34], [-4.722, -2.723, -7.32], [-3.131, -0.008, -7.318], [-0.0, -0.002, -7.316], [-1.572, 2.726, -7.31], [-4.718, 2.735, -7.298], [-4.722, -2.728, -5.432], [-6.293, -0.002, -5.426], [-3.139, -0.004, -5.43], [-4.715, 2.732, -5.416], [-0.008, 0.001, -5.429], [-1.57, 2.724, -5.424], [-3.152, 5.452, -5.444], [-6.292, -3.633, -4.755], [-1.577, 4.543, -4.762], [-4.719, -0.908, -4.762], [-6.292, 1.816, -4.762], [-1.573, -0.911, -4.756], [-3.143, 1.815, -4.758], [-4.719, 4.546, -4.756], [-6.291, -3.632, -2.798], [-1.573, 4.54, -2.798], [-4.718, -0.908, -2.798], [-6.291, 1.816, -2.798], [-1.573, -0.908, -2.798], [-3.145, 1.816, -2.798], [-4.718, 4.54, -2.798], [-4.718, -2.724, -2.226], [-6.291, 0.0, -2.226], [-3.145, 0.0, -2.226], [-4.718, 2.724, -2.226], [0.0, 0.0, -2.226], [-1.573, 2.724, -2.226], [-3.145, 5.448, -2.226], [-4.718, -2.724, -0.334], [-6.291, 0.0, -0.334], [-3.145, 0.0, -0.334], [-4.718, 2.724, -0.334], [0.0, 0.0, -0.334], [-1.573, 2.724, -0.334], [-3.145, 5.448, -0.334], [-6.291, -3.632, 0.334], [-1.573, 4.54, 0.334], [-4.718, -0.908, 0.334], [-6.291, 1.816, 0.334], [-1.573, -0.908, 0.334], [-3.145, 1.816, 0.334], [-4.718, 4.54, 0.334], [-6.291, -3.632, 2.3], [-1.573, 4.54, 2.3], [-4.718, -0.908, 2.3], [-6.291, 1.816, 2.3], [-1.573, -0.908, 2.3], [-3.145, 1.816, 2.3], [-4.718, 4.54, 2.3], [-4.718, -2.724, 2.872], [-6.291, 0.0, 2.872], [-3.145, 0.0, 2.872], [-4.718, 2.724, 2.872], [0.0, 0.0, 2.872], [-1.573, 2.724, 2.872], [-3.145, 5.448, 2.872], [-4.72, -2.724, 4.774], [-6.291, 0.0, 4.778], [-3.148, -0.001, 4.777], [-4.717, 2.724, 4.774], [0.001, -0.001, 4.777], [-1.574, 2.727, 4.778], [-3.146, 5.451, 4.773], [-6.291, -3.632, 5.419], [-1.576, 4.546, 5.423], [-4.72, -0.911, 5.424], [-6.286, 1.817, 5.423], [-1.574, -0.907, 5.419], [-3.145, 1.816, 5.42], [-4.718, 4.541, 5.418], [-4.717, 4.541, 7.387], [-6.277, 1.818, 7.408], [-1.579, 4.553, 7.407], [-6.293, -3.637, 7.403], [-4.721, -0.92, 7.411], [-1.574, -0.902, 7.403], [-3.139, 1.814, 7.406], [-3.151, -0.003, 7.939], [-1.569, 2.735, 7.932], [-7.857, 2.717, 7.936], [-3.164, 5.455, 7.958], [-4.703, 2.74, 7.955], [-6.289, 0.002, 7.95], [-4.712, -2.744, 7.958], [-3.189, 5.482, 9.867], [-4.67, 2.749, 9.863], [-1.564, 2.755, 9.855], [-7.847, 2.702, 9.86], [-3.169, -0.006, 9.87], [-6.289, 0.004, 9.872], [-4.725, -2.776, 9.867], [-3.117, 1.821, 10.463], [-1.584, -0.886, 10.49], [-6.308, -3.655, 10.474], [-1.597, 4.583, 10.494], [-4.742, -0.949, 10.499], [-6.243, 1.822, 10.498], [-4.718, 4.542, 10.712], [-1.53, 0.947, 12.878], [-2.208, 4.888, 13.062], [-5.644, 2.232, 13.064], [-4.658, -1.636, 13.066], [-4.699, 4.552, 13.134], [-2.201, -1.298, 13.988], [-3.146, 2.614, 14.03], [-5.565, -3.989, 14.06], [-6.273, 0.011, 14.292], [-1.551, 7.333, 15.35], [-0.809, 3.165, 15.364], [-3.858, 0.439, 15.346], [-4.693, 4.551, 15.616], [-6.256, 0.009, 16.708], [-3.102, 2.73, 16.614], [-5.49, -4.088, 16.621], [-2.332, -1.332, 16.596], [-5.474, 2.261, 17.863], [-2.315, 5.02, 17.864], [-4.706, -1.795, 17.866], [-1.546, 0.921, 17.847], [-6.268, 0.01, 19.154], [-3.112, 2.744, 19.07], [-5.473, -4.083, 19.066], [-2.332, -1.345, 19.053], [-3.926, 0.483, 20.31], [-7.035, -2.25, 20.295], [-4.691, 4.546, 20.305], [-7.829, 1.82, 20.308], [-6.271, 0.054, 21.693], [-3.099, 2.76, 21.523], [-5.43, -4.069, 21.504], [-2.353, -1.379, 21.485]]}, "structure_relaxed_in_r2scan": {"lattice_angstrom": [[-1.573, 8.172, 0.0], [-6.291, -5.448, 0.0], [2.014, 2.522, 37.755]], "species": ["Sb", "Sb", "Sb", "Sb", "Ni", "Ni", "Ni", "Sb", "Sb", "Sb", "Sb", "Ni", "Ni", "N", "N", "N", "N", "N", "N", "N", "Ga", "Ga", "Ga", "Ga", "Ga", "Ga", "Ga", "N", "N", "N", "N", "N", "N", "N", "Al", "Al", "Al", "Al", "Al", "Al", "Al", "N", "N", "N", "N", "N", "N", "N", "Ga", "Ga", "Ga", "Ga", "Ga", "Ga", "Ga", "N", "N", "N", "N", "N", "N", "N", "Al", "Al", "Al", "Al", "Al", "Al", "Al", "N", "N", "N", "N", "N", "N", "N", "Ga", "Ga", "Ga", "Ga", "Ga", "Ga", "Ga", "N", "N", "N", "N", "N", "N", "N", "Al", "Al", "Al", "Al", "Al", "Al", "Al", "N", "N", "N", "N", "N", "N", "N", "Ga", "Ga", "Ga", "Ga", "Ga", "Ga", "Ga", "N", "N", "N", "N", "N", "N", "N", "Al", "Al", "Al", "Al", "Al", "Al", "Al", "N", "N", "N", "N", "N", "N", "N", "Ga", "Ga", "Ga", "Ga", "Ga", "Ga", "Ga", "Sb", "Sb", "Sb", "Sb", "Ni", "Ni", "Ni", "Ni", "Ni", "Sb", "Sb", "Sb", "Sb", "Ni", "Ni", "Ni", "Ni", "Sb", "Sb", "Sb", "Sb", "Ni", "Ni", "Ni", "Ni", "Sb", "Sb", "Sb", "Sb", "Ni", "Ni", "Ni", "Ni"], "cartesian_positions_angstrom": [[-0.424, 1.133, -15.023], [-1.161, 5.24, -15.02], [-3.567, -1.659, -15.073], [-4.395, 2.452, -15.038], [-1.326, -1.104, -13.786], [-5.911, 4.321, -13.813], [-5.154, 0.123, -13.728], [-3.313, 4.84, -12.634], [-7.059, 2.296, -12.589], [-5.557, -2.114, -12.541], [-2.977, 0.464, -12.558], [-4.531, 2.569, -12.473], [-1.739, 2.744, -12.407], [-7.771, 2.702, -10.555], [-3.186, 5.396, -10.55], [-4.789, -2.638, -10.539], [-4.714, 2.713, -10.479], [-3.111, 0.022, -10.478], [-1.581, 2.706, -10.484], [-6.302, 0.008, -10.384], [-1.524, -0.935, -9.947], [-4.794, 4.532, -9.903], [-6.304, -3.647, -9.876], [-1.546, 4.533, -9.872], [-4.737, -0.846, -9.824], [-3.15, 1.859, -9.804], [-6.233, 1.772, -9.78], [-1.556, -0.914, -7.948], [-4.737, 4.548, -7.917], [-6.294, -3.639, -7.9], [-1.592, 4.529, -7.876], [-4.698, -0.908, -7.857], [-3.146, 1.814, -7.851], [-6.284, 1.829, -7.828], [-6.295, -0.006, -7.33], [-3.153, 5.446, -7.343], [-4.722, -2.724, -7.32], [-3.128, -0.009, -7.32], [-0.001, -0.003, -7.318], [-1.572, 2.725, -7.311], [-4.717, 2.737, -7.301], [-4.721, -2.729, -5.421], [-6.292, -0.003, -5.422], [-3.137, -0.003, -5.42], [-4.713, 2.731, -5.408], [-0.007, -0.0, -5.419], [-1.568, 2.723, -5.414], [-3.151, 5.451, -5.434], [-6.291, -3.634, -4.76], [-1.576, 4.542, -4.769], [-4.718, -0.908, -4.769], [-6.291, 1.815, -4.77], [-1.572, -0.912, -4.759], [-3.142, 1.814, -4.763], [-4.718, 4.545, -4.76], [-6.291, -3.632, -2.798], [-1.573, 4.54, -2.798], [-4.718, -0.908, -2.798], [-6.291, 1.816, -2.798], [-1.573, -0.908, -2.798], [-3.145, 1.816, -2.798], [-4.718, 4.54, -2.798], [-4.718, -2.724, -2.226], [-6.291, 0.0, -2.226], [-3.145, 0.0, -2.226], [-4.718, 2.724, -2.226], [0.0, 0.0, -2.226], [-1.573, 2.724, -2.226], [-3.145, 5.448, -2.226], [-4.718, -2.724, -0.334], [-6.291, 0.0, -0.334], [-3.145, 0.0, -0.334], [-4.718, 2.724, -0.334], [0.0, 0.0, -0.334], [-1.573, 2.724, -0.334], [-3.145, 5.448, -0.334], [-6.291, -3.632, 0.334], [-1.573, 4.54, 0.334], [-4.718, -0.908, 0.334], [-6.291, 1.816, 0.334], [-1.573, -0.908, 0.334], [-3.145, 1.816, 0.334], [-4.718, 4.54, 0.334], [-6.291, -3.632, 2.3], [-1.573, 4.54, 2.3], [-4.718, -0.908, 2.3], [-6.291, 1.816, 2.3], [-1.573, -0.908, 2.3], [-3.145, 1.816, 2.3], [-4.718, 4.54, 2.3], [-4.718, -2.724, 2.872], [-6.291, 0.0, 2.872], [-3.145, 0.0, 2.872], [-4.718, 2.724, 2.872], [0.0, 0.0, 2.872], [-1.573, 2.724, 2.872], [-3.145, 5.448, 2.872], [-4.718, -2.724, 4.766], [-6.289, 0.002, 4.77], [-3.147, 0.001, 4.768], [-4.715, 2.726, 4.766], [0.003, 0.0, 4.769], [-1.571, 2.728, 4.769], [-3.145, 5.451, 4.765], [-6.29, -3.631, 5.428], [-1.575, 4.547, 5.432], [-4.719, -0.911, 5.432], [-6.284, 1.818, 5.432], [-1.573, -0.906, 5.427], [-3.144, 1.818, 5.428], [-4.717, 4.542, 5.428], [-4.716, 4.545, 7.384], [-6.274, 1.821, 7.396], [-1.579, 4.556, 7.397], [-6.293, -3.632, 7.39], [-4.721, -0.917, 7.398], [-1.573, -0.898, 7.389], [-3.137, 1.819, 7.39], [-3.152, 0.002, 7.956], [-1.569, 2.739, 7.955], [-7.854, 2.72, 7.953], [-3.162, 5.463, 7.977], [-4.698, 2.74, 7.977], [-6.288, 0.004, 7.972], [-4.715, -2.741, 7.979], [-3.186, 5.496, 9.866], [-4.657, 2.749, 9.866], [-1.564, 2.766, 9.855], [-7.835, 2.706, 9.851], [-3.172, -0.004, 9.857], [-6.286, 0.006, 9.871], [-4.731, -2.776, 9.869], [-3.109, 1.815, 10.523], [-1.578, -0.868, 10.526], [-6.315, -3.654, 10.518], [-1.598, 4.592, 10.527], [-4.736, -0.947, 10.531], [-6.236, 1.827, 10.525], [-4.714, 4.549, 10.71], [-1.545, 0.926, 12.844], [-2.213, 4.895, 13.087], [-5.654, 2.249, 13.074], [-4.655, -1.631, 13.088], [-4.698, 4.562, 13.13], [-2.196, -1.291, 14.014], [-3.156, 2.595, 14.01], [-5.592, -3.98, 14.039], [-6.258, 0.027, 14.307], [-1.523, 7.345, 15.358], [-0.82, 3.177, 15.354], [-3.852, 0.44, 15.349], [-4.688, 4.548, 15.61], [-6.246, 0.007, 16.713], [-3.118, 2.717, 16.608], [-5.477, -4.071, 16.608], [-2.329, -1.343, 16.599], [-5.482, 2.255, 17.877], [-2.324, 5.003, 17.85], [-4.71, -1.797, 17.866], [-1.537, 0.933, 17.872], [-6.286, -0.004, 19.152], [-3.126, 2.755, 19.072], [-5.452, -4.083, 19.05], [-2.349, -1.347, 19.045], [-3.933, 0.464, 20.327], [-7.036, -2.27, 20.286], [-4.693, 4.525, 20.273], [-7.856, 1.822, 20.3], [-6.274, 0.042, 21.684], [-3.098, 2.726, 21.528], [-5.424, -4.068, 21.496], [-2.377, -1.424, 21.473]]}}], "notes_on_the_results": {"notes": ["the search could add or remove atoms at the chemical potentials given, as if from a reservoir, and the interface energy includes what that gained; had the two crystals been their only source, with pure elements left over or the alloy's proportions shifted, the same cells would give 1.67 J/m², or less if those elements reacted in turn"]}, "run_times": ["structure search with the learned potential PET-MAD, 4 runs (172 to 200 atoms): 800 to 1,186 s each on 16 vCPUs (AMD EPYC).", "r²SCAN relaxation in our DFT code, 3 runs (172 to 200 atoms): 326 to 471 s each on 16 vCPUs (Intel Xeon).", "r²SCAN single point in our DFT code (200 atoms): 3,610 s on 16 vCPUs (Intel Xeon).", "r²SCAN single point in our DFT code, 2 runs (172 to 200 atoms): 372 to 374 s each on 16 vCPUs (Intel Xeon)."]}